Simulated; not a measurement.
{"formula": "BaAlSi", "space_group": "Pnma", "property": "relaxed structure and formation energy", "method": {"name": "r²SCAN", "program": "dft", "known_error": "On alloys and other crystals with few anions or none in our tests, it missed measured formation enthalpies by 0.05 eV per atom and volumes by 1.5% on average. Its competing phases and elements may have used any of our builds. Put on one zero, their energies agreed within 0.13 meV per atom in nine of ten, but about one magnetic run in fifty ended in another state."}, "notes": ["A learned potential took the relaxation's first steps, and DFT finished it. No distortion of lower symmetry was looked for, except any that an order of spins or orbitals brings, so the crystal may be unstable against one.", "The hull is built from a list of measured and predicted phases of these elements, in the same method. Most of those were relaxed by a learned potential and then loosely by DFT, which in a few left the potential's cell as it was.", "The states at the Fermi level are averaged over about 0.1 eV.", "The formation energy is relative to bcc Ba, fcc Al and diamond Si."], "values": {"formation_energy_eV_per_atom": -0.437, "energy_above_hull_meV_per_atom": 33, "cohesive_energy_eV_per_atom": 3.87, "band_gap_eV": 0.0, "states_at_fermi_level_per_eV_per_atom": 0.26, "unenhanced_sommerfeld_coefficient_mJ_per_K2_per_mol_of_atoms": 0.62, "density_g_per_cm3": 3.85, "volume_Å3_per_atom": 27.66, "magnetic_order": "none", "dimensions_of_bonding": 3, "is_polar": false, "nearest_neighbours_Å": {"Al–Si": 2.51, "Ba–Si": 3.39}, "neighbours": {"Ba": "5 Si (2 at 3.39, 1 at 3.43 and 2 at 3.56 Å), 6 Al at 3.57 to 3.85 Å and 2 Ba at 3.99 Å [1 more Si at 4.20 Å]", "Al": "3 Si (2 at 2.51 and 1 at 2.54 Å), 2 Al at 2.97 Å and 6 Ba at 3.57 to 3.85 Å", "Si": "3 Al (2 at 2.51 and 1 at 2.54 Å) and 5 Ba (2 at 3.39, 1 at 3.43 and 2 at 3.56 Å) [1 more Ba at 4.20 Å]"}, "lowest_mixture_of_other_formulas": [{"formula": "Ba3Al4Si2", "space_group": "Cmcm", "share_of_atoms": 0.5, "formation_energy_eV_per_atom": -0.414, "structure_is_from": "our own calculations"}, {"formula": "Ba7Al4Si9", "space_group": "Fmm2", "share_of_atoms": 0.444, "formation_energy_eV_per_atom": -0.474, "structure_is_by_analogy": true}, {"formula": "BaAl2Si2", "space_group": "Pnma", "share_of_atoms": 0.056, "formation_energy_eV_per_atom": -0.369, "structure_is_from": "the Materials Project"}], "energy_above_that_mixture_meV_per_atom": 1}, "structure": {"cell": {"a": 7.643, "b": 4.242, "c": 10.236}, "sites": [["Ba", "4c", 0.0112, 0.25, 0.1932], ["Al", "4c", 0.122, 0.25, 0.545], ["Si", "4c", 0.2914, 0.25, 0.9311]], "relaxed_in": "r²SCAN", "before_relaxation": {"source": "a calculated one from the Alexandria database", "space_group": "Pnma", "cell": {"a": 7.666, "b": 4.272, "c": 10.153}, "sites": [["Ba", "4c", 0.011, 0.25, 0.1919], ["Al", "4c", 0.124, 0.25, 0.5462], ["Si", "4c", 0.2913, 0.25, 0.9295]]}}, "notes_on_the_results": {"notes": ["The crystal lies 33 meV per atom above another structure of this formula, one built by analogy with a form of CaAlSi, in space group P-6m2. That structure has a formation energy of −0.471 eV per atom and 27.9 Å³ per atom, and is listed with 15 atoms in its primitive cell. On its own mesh of k-points, that structure's gap is zero in r²SCAN.", "No moments survive from a start with parallel spins.", "Its electrons could fill whole bands, but these overlap the next by at least 0.79 eV."]}, "run_times": {"relaxation_and_ground_state": ["The learned potential PET-MAD, first guess at the structure, which DFT may not use (12 atoms): 18 s on 4 vCPUs (Intel Xeon).", "r²SCAN single point, 3 runs (12 atoms): from 13 s (108 k-points, light settings) to 23 s (108 k-points, spin-polarised, light settings) on 4 vCPUs (Intel Xeon), summing to 55 s.", "r²SCAN single point (12 atoms, 270 k-points): 9 s on 16 vCPUs (Intel Xeon).", "r²SCAN relaxation, 2 runs (12 atoms): 11 s (270 k-points, 4 steps) and 12 s (120 k-points, 6 steps) on 16 vCPUs (Intel Xeon).", "r²SCAN single point with band energies, 2 runs (12 atoms, 144 k-points): 10 s (bands at 156 k-points) and 26 s (bands at 428 k-points) on 16 vCPUs (Intel Xeon).", "r²SCAN single point with band energies, 2 runs (12 atoms, 144 k-points, bands at 17 k-points): 21 to 23 s each on 4 vCPUs (Intel Xeon).", "Together these used 26 vCPU-minutes."]}}